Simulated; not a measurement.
{"formula": "Nd3FeO6", "space_group": "Cmc2_1", "property": "refractive index and optical absorption", "method": {"name": "r²SCAN+U by independent particles, moved to HSE06's gap, without excitons, local fields, phonons or spin–orbit coupling", "program": "our DFT code", "known_error": "We have no test on magnets or with 4f electrons held in the core, and in our tests on 54 other crystals with direct gaps over 1.2 eV, it missed the refractive index measured below the gap by 3% on average."}, "notes": ["In a magnet one shift for all transitions is crude, and those within an ion's own shell, which colour many such crystals, are missing. The 4f electrons of Nd are held in the core, so every transition from or to them is missing, and the real crystal can absorb light below these onsets.", "The onsets share the error of HSE06's gap. In our tests on 44 magnetic insulators of 3d metals, HSE06 missed the measured gap, mostly an edge of absorption, by 0.7 eV on average, and was usually too wide.", "Coordinates of k are in the reciprocal axes of the conventional cell.", "The remaining notes are on the crystal's structure and ground state.", "Nd is calculated as trivalent, with its 4f electrons held in the core, so their moment and levels are left out. Its PAW file is pslibrary's, regenerated with an added f projector that was set by agreement with VASP.", "In our tests on oxides, the gap in r²SCAN with a U missed measured ones by 0.5 eV on average, and was about as often too wide as too narrow.", "r²SCAN+U can choose the wrong magnetic order, or give one to a crystal that really has none."], "structure": {"cell": {"a": 9.221, "b": 11.562, "c": 5.634}, "sites": [["Nd", "4a", 0, 0.104, 0], ["Nd", "8b", 0.1926, 0.394, 0.0438], ["Fe", "4a", 0, 0.3082, 0.5759], ["O", "4a", 0, 0.2842, 0.2442], ["O", "4a", 0, 0.4586, 0.7152], ["O", "8b", 0.1544, 0.2393, 0.7469], ["O", "8b", 0.1598, 0.0132, 0.2731]], "relaxed_in": "r²SCAN+U (U = 2.5 eV on Fe)", "starting_structure": "a calculated one from the Materials Project"}, "values": {"refractive_index_at_long_wavelengths": 1.99, "electronic_permittivity": 3.96, "refractive_index_at_589_nm": 2.03, "refractive_index_at_589_nm_by_polarisation": {"along a": 2.02, "along b": 2.02, "along c": 2.05}, "birefringence_at_long_wavelengths": 0.03, "birefringence_at_589_nm": 0.033, "abbe_number": 33, "onset_of_direct_absorption_at_1_per_μm_eV": 4.8, "onset_above_band_gap_eV": 0.53, "onset_of_direct_absorption_at_10_per_μm_eV": 4.96, "direct_absorption_at_589_nm_per_μm": 0, "efficiency_of_an_ideal_solar_cell_0.5_μm_thick_by_direct_absorption_percent": 0.0}, "ground_state": {"method": "r²SCAN+U", "program": "our DFT code", "energy_above_hull_meV_per_atom": 9, "magnetic_order_without_4f_moments": "ferromagnetic"}, "notes_on_the_results": {"notes": ["Every transition is moved up by 1.10 eV, which makes the least direct gap 4.65 eV, as in HSE06. The band gap in HSE06 is 4.27 eV, and without a phonon or the flip of a spin nothing is absorbed between the two.", "The transition across r²SCAN+U's least direct gap, at the zone-boundary point k = (0, 1, 0), is weak: its Kane energy 2|p|²/m is 0.01 eV, as a mean over polarisations (0.00 along a, 0.04 along b and 0.00 along c). That is summed over the 3 transitions within about 0.03 eV of the lowest. The first transition at that point whose mean Kane energy is 1 eV or more lies 1.57 eV higher.", "Some polarisation reaches 1 per μm at 4.76 eV, and at 4.84 eV all of them do, a spread of 0.09 eV. By axis, it is first reached at 4.76 eV along a, 4.84 eV along b and 4.80 eV along c.", "Up to 12 eV, the mean ε₂, smoothed, has peaks of 4.8 at 8.5 eV and 5.8 at 10.0 eV."]}, "run_times": {"this_property": ["Our DFT code, HSE06 single point with band energies (20 atoms, 16 k-points, bands at 2 k-points, spin-polarised): 2.7 min on 16 vCPUs (AMD EPYC).", "Our DFT code, r²SCAN+U single point with independent-particle optics, 2 runs (20 atoms, 128 k-points, spin-polarised): 62 s (1 k-point for the optics, 76 empty bands) and 9.5 min (103 empty bands) on 16 vCPUs (AMD EPYC).", "Together these used 3.5 vCPU-hours."]}}